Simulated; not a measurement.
{"formula": "Sc4TiO4Se4", "space_group": "C2/m", "property": "lattice thermal conductivity", "of": {"temperature_K": 300}, "method": {"name": "harmonic phonons by finite displacements in r²SCAN", "program": "Our DFT code for the forces and phonopy 4.13 for the interpolation, with our own scripts for the force constants and sums", "known_error": "In our tests of r²SCAN, 11 of 136 crystals with a measured structure had an imaginary mode, and in 7 crystals whose lowest mode was at 20i to 73i cm⁻¹, VASP's lay within 9 cm⁻¹ of it."}, "caution": "Some of these results are doubtful; see the notes after them.", "values": {"conductivity_W_per_m_K": null}, "structure": {"cell": {"a": 14.874, "b": 3.518, "c": 9.244, "beta": 117.34}, "sites": [["Sc", "4i", 0.2201, 0, 0.3354], ["Sc", "4i", 0.4705, 0, 0.6617], ["Ti", "2a", 0, 0, 0], ["O", "4i", 0.0542, 0, 0.2337], ["O", "4i", 0.3157, 0, 0.5876], ["Se", "4i", 0.1167, 0, 0.6348], ["Se", "4i", 0.3694, 0, 0.9836]], "relaxed_in": "r²SCAN", "starting_structure": "a calculated one from the Open Quantum Materials Database"}, "ground_state": {"method": "r²SCAN", "program": "our DFT code", "energy_above_hull_meV_per_atom": 47, "magnetic_order": "none"}, "notes_on_the_results": {"notes": ["No conductivity was calculated, since the Boltzmann equation needs every phonon to be real.", "With so small a gap the electrons are smeared by 0.15 eV, as a metal's are, which can put some of them across it.", "There are imaginary modes at 4 of the 6 wavevectors that were calculated. The lowest calculated mode is 190i cm⁻¹ at Γ. It has 78% of its kinetic energy on Ti and 22% on Se, and moves the atoms mostly along b. Ti moves furthest. So the crystal would distort at 0 K, unless zero-point motion prevents it. Heat can make such a structure stable, which harmonic phonons can't show.", "The remaining notes are on the crystal's structure and ground state.", "In r²SCAN, a gap as narrow as this crystal's is often half the real one, or less."]}, "run_times": {"this_property": ["Our DFT code, r²SCAN single point (13 atoms, 192 k-points): 34 s on 4 vCPUs (AMD EPYC).", "Our DFT code, r²SCAN single point, 112 runs: from 18 s (13 atoms, 192 k-points) to 2.5 min (26 atoms, 96 k-points) on 16 vCPUs, summing to 72 min.", "phonopy, phonon spectrum and thermal properties from given force constants (13 atoms): 2 s on 4 vCPUs (AMD EPYC).", "phonopy, phonon density of states from given force constants (13 atoms): 2 s on 4 vCPUs (AMD EPYC).", "Together these used 19 vCPU-hours."]}}